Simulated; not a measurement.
{"formula": "Ca3Mn2Ge3O12", "space_group": "I4_1/a", "property": "Bader charges", "method": {"name": "r²SCAN+U (U = 1.7 eV on Mn), with Bader's analysis of the density", "program": "our DFT code", "known_error": "In our tests on over 100 crystals, our DFT code's and VASP's mean charges of an element differed by 0.01 e in the median, and by about 0.3 e at most, in perchlorates, where our DFT code's match a calculation with all the electrons."}, "notes": ["Sites are numbered by element in the order of the structure's list, and are given only where an element's atoms differ by 0.05 e or more.", "A Bader charge is not an oxidation state: in a salt it's usually smaller, and in an alloy it also counts how the atoms share the space.", "Our own script averages the atoms' charges, and gives any maximum of the density on a bond between two like atoms of a non-metal or metalloid to those atoms.", "The remaining notes are on the crystal's structure and ground state.", "In our tests on oxides, the gap in r²SCAN with a U missed measured ones by 0.5 eV on average, and was about as often too wide as too narrow.", "r²SCAN+U can choose the wrong magnetic order, or give one to a crystal that really has none."], "structure": {"origin_choice": 2, "cell": {"a": 12.323, "c": 12.368}, "sites": [["Ca", "8e", 0, 0.25, 0.3722], ["Ca", "16f", 0.1251, 0.0027, 0.7503], ["Mn", "8c", 0, 0, 0], ["Mn", "8d", 0, 0, 0.5], ["Ge", "4a", 0, 0.25, 0.125], ["Ge", "4b", 0, 0.25, 0.625], ["Ge", "16f", 0.1251, 0.4962, 0.7583], ["O", "16f", 0.0321, 0.4459, 0.8564], ["O", "16f", 0.0357, 0.0501, 0.3377], ["O", "16f", 0.0482, 0.1492, 0.0358], ["O", "16f", 0.0521, 0.3467, 0.5326], ["O", "16f", 0.1438, 0.0373, 0.5455], ["O", "16f", 0.1623, 0.4696, 0.0599]], "relaxed_in": "r²SCAN+U (U = 1.7 eV on Mn)", "starting_structure": "a measured one from the Crystallography Open Database"}, "values": {"mean_charges_e": {"Ca": 1.62, "Mn": 1.9, "Ge": 2.42, "O": -1.33}, "charges_of_unlike_sites_e": {"O1": -1.31, "O2": -1.35, "O3": -1.32, "O4": -1.33, "O5": -1.3, "O6": -1.36}, "mean_basin_volumes_Å3": {"Ca": 11.2, "Mn": 7.8, "Ge": 7.9, "O": 13.5}}, "ground_state": {"method": "r²SCAN+U", "program": "our DFT code", "energy_above_hull_meV_per_atom": 0, "magnetic_order": "antiferromagnetic"}, "run_times": {"this_property": ["Our DFT code, r²SCAN+U single point with Bader charges (80 atoms, 45 k-points, spin-polarised): 6.0 min on 16 vCPUs (AMD EPYC)."]}}